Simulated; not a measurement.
{"formula": "Ba2ZnHfTe5", "space_group": "Cmc2_1", "property": "electric field gradients and quadrupole couplings", "method": {"name": "r²SCAN+rVV10", "program": "dft", "known_error": "In our tests on 74 crystals, 83 quadrupole couplings of various elements lay typically 10% from the measured ones, and within 25% four times in five, though small ones can be far off."}, "notes": ["The gradients are for atoms at rest. Vzz is the tensor's principal value of largest size. A coupling is the size of eQVzz/h, for the isotope's tabulated quadrupole moment Q (Stone, IAEA, INDC(NDS)-0833, 2021). A site's number counts its element's sites in the structure's order.", "Spin–orbit coupling is left out, which can move the gradients at and beside Hf and Te. In our tests it moved some heavy elements' by next to nothing, and Bi's in Bi₂Se₃ by over half.", "The remaining notes are on the crystal's structure and ground state.", "The ground state's band edges weren't searched for again with spin–orbit coupling, so its gap with that may be too wide. The ground state's two gaps alone don't show whether spin–orbit coupling has inverted the bands.", "With spin–orbit coupling a gap in r²SCAN+rVV10 is usually too narrow, unless the bands are inverted, so it needn't be nearer the real one than the gap without."], "caution": "Some of these results are doubtful; see the notes after them.", "structure": {"cell": {"a": 4.392, "b": 19.973, "c": 13.856}, "sites": [["Ba", "4a", 0, 0.1148, 0], ["Ba", "4a", 0, 0.1264, 0.3775], ["Zn", "4a", 0, 0.439, 0.2494], ["Hf", "4a", 0, 0.206, 0.6738], ["Te", "4a", 0, 0.0601, 0.6423], ["Te", "4a", 0, 0.2882, 0.0351], ["Te", "4a", 0, 0.3036, 0.3179], ["Te", "4a", 0, 0.348, 0.6858], ["Te", "4a", 0, 0.4998, 0.4125]], "relaxed_in": "r²SCAN+rVV10", "starting_structure": "a calculated one from the Alexandria database"}, "values": {"sites": {"Ba1": {"Vzz_1e21_V_per_m2": 7.33, "asymmetry": 0.9, "isotope": "137Ba", "quadrupole_coupling_size_MHz": 41.8, "highest_NQR_line_MHz": 23.6}, "Ba2": {"Vzz_1e21_V_per_m2": 3.73, "asymmetry": 0.26, "isotope": "137Ba", "quadrupole_coupling_size_MHz": 21.3, "highest_NQR_line_MHz": 10.8}, "Zn": {"Vzz_1e21_V_per_m2": 6.05, "asymmetry": 0.43, "Vzz_axis": "towards a neighbouring Te", "isotope": "67Zn", "quadrupole_coupling_size_MHz": 17.8, "highest_NQR_line_MHz": 5.18}, "Hf": {"Vzz_1e21_V_per_m2": -13.2, "asymmetry": 0.14, "isotope": "177Hf", "quadrupole_coupling_size_MHz": 1076, "highest_NQR_line_MHz": 230}, "Te1": {"Vzz_1e21_V_per_m2": 14.7, "asymmetry": 0.24}, "Te2": {"Vzz_1e21_V_per_m2": -16.5, "asymmetry": 0.65}, "Te3": {"Vzz_1e21_V_per_m2": 8.24, "asymmetry": 0.8}, "Te4": {"Vzz_1e21_V_per_m2": -6.19, "asymmetry": 0.66}, "Te5": {"Vzz_1e21_V_per_m2": 26.6, "asymmetry": 0.32}}}, "ground_state": {"method": "r²SCAN+rVV10", "program": "dft", "energy_above_hull_meV_per_atom": 29, "magnetic_order": "none"}, "notes_on_the_results": {"notes": ["Where the asymmetry is near 1, Vzz's sign and axis say little.", "The remaining notes are on the crystal's structure and ground state.", "In r²SCAN+rVV10, a gap as narrow as this crystal's is often half the real one, or less."]}, "run_times": {"this_property": ["r²SCAN+rVV10 single point with electric field gradients (18 atoms, 80 k-points): 36 s on 16 vCPUs (AMD EPYC)."]}}